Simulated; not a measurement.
{"formula": "ZrSnO4", "space_group": "C2/c", "property": "orbital make-up of the electronic states", "method": {"name": "r²SCAN, with Löwdin's projections of the states", "program": "our DFT code", "known_error": "In our tests on 61 crystals, our DFT code and VASP agreed within 0.05 eV on a centre and 1 point on a share nine times in ten, but another choice of orbitals often changes a share by 10 to 60% of itself, and typically moves a centre by 0.1 eV, or by 0.3 for an early metal's d and 0.7 for a metal's p."}, "notes": ["Our DFT code projects the states on free atoms' orbitals, made orthogonal by Löwdin's method, and our own script averages over energy, so counts and shares are approximate.", "A shell's centre is the mean energy of the middle 80% of its filled states, over all its element's atoms, and its marks are the means around their 10% and 90% points. Its count includes its share of the bonds, so a formally empty shell has one too.", "What a shell has below the lowest energy that is counted, as in the 2s bands of N, O and F, is left out, so its count can be short.", "Energies are from the valence-band top, and states are counted down to −12 eV, or −17 for Sn 5s. A shell may have gaps between its marks, so its centre is a mean and needn't be a level. Weight in a distant band can pull a mark far out, and the centre too.", "The shares of the highest filled and the lowest empty state are means over any states that are degenerate with them. Those within 0.3 eV can differ, since a flatter band nearby can outweigh that state.", "The rest of the states lies in shells that aren't named, such as most elements' outer s, or in no orbital, as between the atoms. At the lowest empty state it is so large that the named shells are a poor description. Most metals' empty p shells aren't projected on, so their neighbours' counts and shares take in part of that weight.", "These states are calculated without spin–orbit coupling, which would split Sn 5p.", "The remaining notes are on the crystal's structure and ground state.", "The gap in r²SCAN is typically 20 to 30% too narrow, by our tests."], "caution": "The crystal's structure or ground state is in some doubt; see the notes after the results.", "structure": {"cell": {"a": 6.844, "b": 10.61, "c": 5.061, "beta": 131.5}, "sites": [["Zr", "4e", 0, 0.1366, 0.25], ["Sn", "4e", 0, 0.5978, 0.25], ["O", "8f", 0.1783, 0.2851, 0.6601], ["O", "8f", 0.2432, 0.031, 0.7441]], "relaxed_in": "r²SCAN", "starting_structure": "a calculated one from the Alexandria database"}, "values": {"filled_shells": {"Zr 4d": {"electrons_per_atom": 1.7, "centre_eV": -3.0, "lower_mark_eV": -5.1, "upper_mark_eV": -1.1}, "Sn 5s": {"electrons_per_atom": 0.6, "centre_eV": -6.21, "lower_mark_eV": -6.9, "upper_mark_eV": -4.1}, "Sn 5p": {"electrons_per_atom": 0.9, "centre_eV": -3.77, "lower_mark_eV": -4.9, "upper_mark_eV": -1.7}, "O 2p": {"electrons_per_atom": 5.0, "centre_eV": -2.2, "lower_mark_eV": -4.9, "upper_mark_eV": -0.4}}, "shares_within_0.3_eV_of_the_valence_band_top_percent": {"O 2p": 96, "Zr 4d": 2, "the rest": 2}, "shares_within_0.3_eV_of_the_conduction_band_bottom_percent": {"Zr 4d": 44, "Sn 5s": 28, "O 2p": 16, "the rest": 11}, "shares_of_the_highest_filled_state_percent": {"O 2p": 98, "the rest": 1}, "shares_of_the_lowest_empty_state_percent": {"Sn 5s": 37, "O 2p": 18, "Zr 4d": 3, "the rest": 43}}, "ground_state": {"method": "r²SCAN", "program": "our DFT code", "energy_above_hull_meV_per_atom": 67, "magnetic_order": "none"}, "notes_on_the_results": {"notes": ["The remaining notes are on the crystal's structure and ground state.", "Another structure of this formula, one from Alexandria in space group Cmmm, lies 26 meV per atom below the crystal."]}, "run_times": {"this_property": ["Our DFT code, r²SCAN single point with density of states (12 atoms, 6×6×6 k-mesh, 12×12×12 k-mesh for the density of states): 27 s on 16 vCPUs (AMD EPYC)."]}}